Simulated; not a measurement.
{"formula": "YZn3N3", "space_group": "P6_3/mmc", "property": "point defect", "of": {"defect": "interstitial H"}, "method": {"name": "HSE06 supercell at one k-point, with the atoms held where r²SCAN left them after a search in PBEsol, and corrected for its size", "program": "VASP 6.6.1, with our DFT code for the band gap and the permittivities, and pydefect 0.10.1 for the correction", "known_error": "Hydrogen's levels were 0.09 eV from measured ones on average in eight semiconductors."}, "notes": ["Charges from +1 to −1 were calculated, in a supercell of 126 atoms whose images lie 10.2 Å apart. There, at one mean-value k-point, away from Γ, VASP relaxed 13 defect structures with PBEsol, and then, with r²SCAN, the best at each charge that the defect held. A relaxation stops, often at its first step in the second functional, once it is predicted to gain under 4 meV more in the first or 8 meV in the second, and that gain is counted. One that runs out of steps may have up to 50 meV left. The size correction (after Kumagai and Oba) uses a static permittivity of 21 to 22 by axis.", "Only its likeliest places were calculated, so a lower one may have been missed. Only the nearest neighbours are listed, so longer bonds may be left out.", "A shallow level's depth isn't the hybrid's own, since the model takes its mass and permittivity from the study in r²SCAN."], "structure": {"cell": {"a": 3.4, "c": 17.219}, "sites": [["Y", "2a", 0, 0, 0], ["Zn", "2c", "1/3", "2/3", 0.25], ["Zn", "4f", "1/3", "2/3", 0.6329], ["N", "2d", "1/3", "2/3", 0.75], ["N", "4f", "1/3", "2/3", 0.0802]], "relaxed_in": "r²SCAN", "starting_structure": "a guess, made by putting other elements into a structure that a learned potential had relaxed, and scaling its cell"}, "values": {"host_band_gap_eV": 1.84, "stable_charges": [1, 0], "transition_levels": [{"charges": "+1/0", "above_valence_band_eV": 1.84, "below_conduction_band_eV": 0.0, "kind": "shallow donor"}]}, "ground_state": {"method": "r²SCAN", "program": "our DFT code", "energy_above_hull_meV_per_atom": 0, "magnetic_order": "none"}, "notes_on_the_results": {"notes": ["VASP then ran HSE06 on three of the defect's structures and on the perfect cell, with the atoms held. Those are the states that were stable in r²SCAN or might become so, and the hybrid hasn't tested any other charge. The valence-band top is the perfect cell's highest level, moved by r²SCAN's step from its k-point to the true top, and the gap of 1.8 eV is HSE06's by our DFT code.", "As the Fermi level rises through the gap, the defect's charge goes from +1 to 0. (+1/0) is shallow: no deeper state of its electron was found, and a hydrogen-like model with a calculated band mass of 0.18 free-electron masses binds it by under 0.01 eV. No negative state was found to be stable in the gap (though the crossing (+1/−1) lies only 0.22 eV inside the conduction band).", "Counting from the valence-band top, the study from r²SCAN's energies, in the same gap, has (+1/0) shallow, under 0.01 eV from the conduction-band bottom by a hydrogen-like model.", "At a charge of +1, it has 1 N at 1.03 Å.", "The remaining notes are on the crystal's structure and ground state.", "At its size, the gap in r²SCAN is typically 20 to 40% too narrow, by our tests, and can be under half the real one."]}, "run_times": {"this_property": ["Our DFT code, r²SCAN single point (14 atoms, 98 k-points): 8 s on 4 vCPUs (AMD EPYC).", "Our DFT code, HSE06 single point (14 atoms, 128 k-points): 29 s on 16 vCPUs (AMD EPYC).", "Our DFT code, r²SCAN single point with band energies (14 atoms, 162 k-points, bands at 4 k-points): 10 s on 4 vCPUs (AMD EPYC).", "Our DFT code, r²SCAN DFPT Γ-point phonons, permittivity and Born charges with their ground state (14 atoms, 162 k-points, 507-point k-mesh for the density and further k-points of its own for the field's response): 88 s on 16 vCPUs (AMD EPYC).", "pydefect, finite-size charge corrections, 15 runs: 2 to 4 s each on 4 vCPUs, summing to 41 s.", "Its runs, timed or not, include those on the perfect crystal, and the semilocal search for the defect's structures."]}}